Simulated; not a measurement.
{"formula": "Na5InSe4", "space_group": "P2_1/m", "property": "electric field gradients and quadrupole couplings", "method": {"name": "r²SCAN+rVV10", "program": "dft", "known_error": "In our tests on 74 crystals, 83 quadrupole couplings of various elements lay typically 10% from the measured ones, and within 25% four times in five, though small ones can be far off."}, "notes": ["The gradients are for atoms at rest. Vzz is the tensor's principal value of largest size. A coupling is the size of eQVzz/h, for the isotope's tabulated quadrupole moment Q (Stone, IAEA, INDC(NDS)-0833, 2021). A site's number counts its element's sites in the structure's order.", "Spin–orbit coupling is left out, which can move the gradients at and beside In. In our tests it moved some heavy elements' by next to nothing, and Bi's in Bi₂Se₃ by over half.", "The remaining notes are on the crystal's structure and ground state.", "The gap in r²SCAN+rVV10 is typically 20 to 30% too narrow, by our tests."], "caution": "Some of these results are doubtful; see the notes after them.", "values": {"sites": {"Na1": {"Vzz_1e21_V_per_m2": 0.65, "asymmetry": 0.93, "isotope": "23Na", "quadrupole_coupling_size_MHz": 1.64, "highest_NQR_line_MHz": 0.933}, "Na2": {"Vzz_1e21_V_per_m2": -0.34, "asymmetry": 0.5, "isotope": "23Na", "quadrupole_coupling_size_MHz": 0.867, "highest_NQR_line_MHz": 0.452}, "Na3": {"Vzz_1e21_V_per_m2": 0.53, "asymmetry": 0.18, "isotope": "23Na", "quadrupole_coupling_size_MHz": 1.33, "highest_NQR_line_MHz": 0.667}, "Na4": {"Vzz_1e21_V_per_m2": 0.53, "asymmetry": 0.61, "isotope": "23Na", "quadrupole_coupling_size_MHz": 1.33, "highest_NQR_line_MHz": 0.704}, "In": {"Vzz_1e21_V_per_m2": -2.08, "asymmetry": 0.47, "Vzz_axis": "at 51° to its shortest bond (to Se)", "isotope": "115In", "quadrupole_coupling_size_MHz": 38.8, "highest_NQR_line_MHz": 6.35}, "Se1": {"Vzz_1e21_V_per_m2": 22.9, "asymmetry": 0.12}, "Se2": {"Vzz_1e21_V_per_m2": 22.5, "asymmetry": 0.15}, "Se3": {"Vzz_1e21_V_per_m2": 21.0, "asymmetry": 0.08}}}, "structure": {"cell": {"a": 6.956, "b": 9.152, "c": 8.061, "beta": 90.58}, "sites": [["Na", "2a", 0, 0, 0], ["Na", "2e", 0.0191, 0.25, 0.4811], ["Na", "2e", 0.3348, 0.25, 0.8373], ["Na", "4f", 0.3463, 0.5169, 0.3347], ["In", "2e", 0.6382, 0.25, 0.1739], ["Se", "2e", 0.2636, 0.25, 0.1779], ["Se", "2e", 0.7665, 0.25, 0.8721], ["Se", "4f", 0.2286, 0.5183, 0.6727]], "relaxed_in": "r²SCAN+rVV10", "starting_structure": "a calculated one from the Open Quantum Materials Database"}, "ground_state": {"method": "r²SCAN+rVV10", "program": "dft", "energy_above_hull_meV_per_atom": 0, "magnetic_order": "none"}, "notes_on_the_results": {"notes": ["By Löwdin's projections, In's p orbital along the axis of Vzz holds 0.57 electrons, and the two across it 0.56 each on average. These counts move charge from anions to cations, so they compare only between sites with like neighbours, and to about 0.03 electron. In our tests an imbalance of under 0.2 electron followed the gradient poorly.", "Where the asymmetry is near 1, Vzz's sign and axis say little."]}, "run_times": {"this_property": ["r²SCAN+rVV10 single point with electric field gradients (20 atoms, 72 k-points): 50 s on 16 vCPUs (Intel Xeon).", "r²SCAN+rVV10 single point (20 atoms, 72 k-points): 29 s on 16 vCPUs (Intel Xeon).", "Together these used 21 vCPU-minutes."]}}